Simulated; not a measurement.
{"formula": "YZr3Zn8", "space_group": "P3m1", "property": "orbital make-up of the electronic states", "method": {"name": "r²SCAN, with Löwdin's projections of the states", "program": "our DFT code", "known_error": "In our tests on 61 crystals, our DFT code and VASP agreed within 0.05 eV on a centre and 1 point on a share nine times in ten, but another choice of orbitals often changes a share by 10 to 60% of itself, and typically moves a centre by 0.1 eV, or by 0.3 for an early metal's d and 0.7 for a metal's p."}, "notes": ["Our DFT code projects the states on free atoms' orbitals, made orthogonal by Löwdin's method, and our own script averages over energy, so counts and shares are approximate.", "A shell's centre is the mean energy of the middle 80% of its filled states, over all its element's atoms, and its marks are the means around their 10% and 90% points. Its count includes its share of the bonds, so a formally empty shell has one too.", "In our tests against measurement (in arXiv:1505.05245 and arXiv:2007.11150), r²SCAN put the d states of Zn and Cd 1.6 to 3.2 eV too high.", "Energies are from the Fermi level, and states are counted down to −17 eV. A shell may have gaps between its marks, so its centre is a mean and needn't be a level. Weight in a distant band can pull a mark far out, and the centre too.", "Densities of states are of both spins, and are converged to about 5%, except beside narrow peaks and in dips. Those at the Fermi level are averaged over about 0.1 eV, so beside a steep edge they take in its tail.", "The rest of the states lies in shells that aren't named, such as most elements' outer s, or in no orbital, as between the atoms. Most metals' empty p shells aren't projected on, so their neighbours' counts and shares take in part of that weight.", "The d shell of Y is wide enough to take in part of the neighbours' states, so its weight in the filled states and at the Fermi level can be too high.", "The remaining notes are on the crystal's structure and ground state.", "r²SCAN can give a metal moments that are too large, or that the real one lacks, and can choose the wrong order."], "values": {"filled_shells": {"Y 4d": {"electrons_per_atom": 2.8, "centre_eV": -1.78, "lower_mark_eV": -6.0, "upper_mark_eV": -0.2}, "Zr 4d": {"electrons_per_atom": 3.5, "centre_eV": -1.48, "lower_mark_eV": -5.0, "upper_mark_eV": -0.3}, "Zn 3d": {"electrons_per_atom": 9.9, "centre_eV": -7.29, "lower_mark_eV": -7.8, "upper_mark_eV": -6.8}}, "states_at_the_fermi_level_per_eV_per_atom": 0.51, "mean_states_per_eV_per_atom_in_ranges_from_the_fermi_level": {"−1.5 to 0 eV": 0.68, "−0.3 to 0 eV": 0.68, "0 to 0.3 eV": 0.43, "0 to 1.5 eV": 0.45}, "shares_at_the_fermi_level_percent": {"Zr 4d": 53, "Y 4d": 16, "Zn 3d": 2, "the rest": 29}, "states_at_the_fermi_level_per_eV_per_atom_of_its_element": {"Y 4d": 0.99, "Zr 4d": 1.09, "Zn 3d": 0.014}}, "structure": {"cell": {"a": 5.293, "c": 8.502}, "sites": [["Y", "1a", 0, 0, 0], ["Zr", "1a", 0, 0, 0.3781], ["Zr", "1b", "1/3", "2/3", 0.4965], ["Zr", "1b", "1/3", "2/3", 0.8567], ["Zn", "1c", "2/3", "1/3", 0.4321], ["Zn", "1c", "2/3", "1/3", 0.9314], ["Zn", "3d", 0.4956, 0.5044, 0.1867], ["Zn", "3d", 0.8361, 0.1639, 0.6805]], "relaxed_in": "r²SCAN", "starting_structure": "a calculated one from the Alexandria database"}, "ground_state": {"method": "r²SCAN", "program": "our DFT code", "energy_above_hull_meV_per_atom": 57, "magnetic_order": "ferromagnetic"}, "notes_on_the_results": {"notes": ["Within 1.5 eV of the Fermi level the density of states, per eV and atom and averaged over about 0.1 eV, is highest (0.85) at −0.85 eV. It stays above half of that from −1.73 to +0.13 eV, which reaches beyond those 1.5 eV. Within 1.5 eV of the Fermi level it is lowest (0.29) at +1.35 eV."]}, "run_times": {"this_property": ["Our DFT code, r²SCAN single point with density of states (12 atoms, 256 k-points, 1,568-point k-mesh for the density of states, spin-polarised): 1.7 min on 16 vCPUs (AMD EPYC)."]}}